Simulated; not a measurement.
{"formula": "Ca2Ge7O16", "space_group": "P-4b2", "property": "point defect", "of": {"defect": "Al on Ge's site", "site": ["Ge", "4g", 0.3664, 0.8664, 0]}, "method": {"name": "r²SCAN supercell at one k-point, searched from several starting structures in PBEsol, relaxed in VASP, given its energies by single points in our DFT code, corrected for its size, and set against HSE06's band edges, with VASP's changes of energy in a larger supercell of 200 atoms", "program": "VASP 6.6.1 for the supercells' structures, with our DFT code for their energies, our DFT code for the band edges and the permittivity, and pydefect 0.10.1 for the correction", "known_error": "Twenty-four acceptors' levels were 0.26 eV from measured ones on average, and mostly too deep, and localised holes were up to 0.8 eV too deep; formation energies were 0.5 eV off for Schottky and Frenkel pairs, nearly all in halides, and a like calculation of neutral oxygen vacancies was 0.8 eV off; those tests had no larger supercell, with which 21 acceptors' error fell from 0.22 to 0.16 eV. All those tests but the oxygen vacancies' had VASP's energies for the supercells, and not our DFT code's. The cells weren't relaxed again in our DFT code, which would usually change the energies only slightly. A capture's relaxation and emission peak are more sensitive to that."}, "notes": ["Each charge's spin was chosen at a k-point that splits degenerate levels, and in PBEsol unless another came close there, so a higher one may be the true one. Only the nearest neighbours are listed, so longer bonds may be left out. An element's sites are numbered in the order in which the structure lists them. HSE06 often makes so wide a gap too narrow, by a few tenths of an eV or, in the widest, by over 2 eV, so levels may lie further from one edge or both than is given, and one just inside the true gap may be missed. The edges' error also passes into the formation energies of charged states, and of those with a shallow or localised carrier.", "The remaining notes are on the crystal's structure and ground state.", "The gap in r²SCAN is typically 20 to 30% too narrow, by our tests."], "caution": "Some of these results are doubtful; see the notes after them.", "structure": {"cell": {"a": 11.372, "c": 4.651}, "sites": [["Ca", "4g", 0.1648, 0.6648, 0], ["Ge", "2d", 0, 0.5, 0.5], ["Ge", "4g", 0.3664, 0.8664, 0], ["Ge", "8i", 0.0666, 0.1875, 0.4904], ["O", "8i", 0.001, 0.3833, 0.2519], ["O", "8i", 0.0279, 0.2806, 0.7759], ["O", "8i", 0.0678, 0.8598, 0.3387], ["O", "8i", 0.1698, 0.2343, 0.2311]], "relaxed_in": "r²SCAN", "starting_structure": "a measured one from the Crystallography Open Database"}, "values": {"host_band_gap_eV": 5.05, "stable_charges": [1, 0, -1], "transition_levels": [{"charges": "+1/0", "above_valence_band_eV": null, "below_conduction_band_eV": null}, {"charges": "0/-1", "above_valence_band_eV": 1.67, "below_conduction_band_eV": 3.39, "kind": "hole localised at the defect"}], "formation_energy_with_fermi_level_at_valence_band_top_eV": {"+1": null, "0": 1.81, "-1": 3.47}, "formation_energy_with_fermi_level_in_mid_gap_eV": 0.95, "growth_for_these_energies": {"favours_the_defect": "most", "chemical_potentials_from_elements_at_0_K_eV": {"Al": -6.93, "Ge": -3.25}, "in_equilibrium_with": ["O₂ gas at 1000 K and 1 bar", "solid GeO₂ from the Materials Project", "solid CaGe₂O₅ from the Materials Project", "solid Ca₃Al₂Ge₃O₁₂ from the Materials Project"]}, "unpaired_electrons": {"+1": 2, "0": 1, "-1": 0}, "capture_of_a_carrier": {"charge_before": 0, "captures": "electron", "zero_phonon_line_eV": 3.39, "relaxation_energy_eV": 1.29, "mean_phonon_energy_meV": 62, "huang_rhys_factor": 20.9, "classical_barrier_to_nonradiative_capture_eV": 0.85, "emission_peak_if_radiative_eV": 2.09, "emission_width_at_300_K_eV": 0.73}}, "ground_state": {"method": "r²SCAN", "program": "our DFT code", "energy_above_hull_meV_per_atom": 2, "magnetic_order": "none"}, "notes_on_the_results": {"notes": ["Charges from +1 to −1 were calculated, in a supercell of 100 atoms whose images lie 9.3 Å apart. There, at one mean-value k-point, away from Γ, VASP relaxed 50 defect structures with PBEsol, and then, with r²SCAN, the best at each charge that the defect held. A relaxation stops, often at its first step in the second functional, once it is predicted to gain under 4 meV more in the first or 8 meV in the second, and that gain is counted. One that runs out of steps may have up to 50 meV left. The size correction (after Kumagai and Oba) uses a static permittivity of 9.4 to 9.6 by axis. Each of three sites of Ge had its own search through the charges. The numbers here are for the site Ge2, on which the defect costs least in r²SCAN, to within 0.05 eV, at a charge of 0.", "Aligned by the mean electrostatic potential, HSE06's valence-band top lies 0.85 eV below r²SCAN's, and its conduction-band bottom 0.35 eV above r²SCAN's, whose gap is 3.86 eV with the supercell's settings. Unless it is said below, a deep level stays put while those edges move, so its depth changes by that edge's shift.", "The formation energies and levels are from single points in our DFT code with r²SCAN, at the same k-point, on the structures that VASP relaxed: the perfect cell's and the defect's at charges of +1, 0 and −1, and also as the trapped hole distorts it. The elements' energies are our DFT code's too, as the chemical potentials are. The structures, the spins, the orbitals that decide which states count, the changes in the larger supercell and the relaxation that follows a capture are VASP's. So are r²SCAN's own gap and band edges above, and the energy by which the perfect crystal traps a carrier, which therefore compares only roughly with the energies here. Any other structure's energy is VASP's, plus the two codes' difference at the nearest of those charges.", "With r²SCAN, VASP also relaxed the states that are stable or nearly so in a larger supercell, of 200 atoms whose images lie 14.7 Å apart, and corrected them likewise. That changed their energies by −0.05 eV at +1, +0.02 eV at 0 with the hole trapped and −0.01 eV at −1. The results include those changes, while the structures, the relaxation that follows a capture and any other state's energy are the first cell's. Counting from the valence-band top, the first cell alone gave (+1/0) unsettled at 0.37 eV; (0/−1) at 1.70 eV.", "At the level (0/−1) the hole is localised on a single O (one with 1 Al, 1 Ca and 1 Ge neighbours). Its energy is taken from the orbital that it empties, in the distorted cell with that orbital filled, since r²SCAN would spread it out, and moves with the valence-band top from r²SCAN to HSE06.", "At a charge of −1, it has 6 O at 1.86 to 1.92 Å, where Ge had 6 O at 1.87 to 1.92 Å. At a charge of +1, with two unpaired electrons and 64% of the atoms' spin on four O, it has 6 O at 1.89 Å, where Ge had 6 O at 1.87 to 1.92 Å. At a charge of 0 the defect has the localised hole. 70% of its orbital is on one O, with 21% in all on two more O nearby. The first O's bond to Ge, of 1.74 Å, lengthens by 0.08 Å, its bond to Al, of 1.86 Å, lengthens by 0.10 Å, and its bond to Ca, of 2.42 Å, lengthens by 0.19 Å.", "These energies put the crystal 2 meV per atom above its competing phases of other formulas, which is within the functional's error, so it is taken as level with them, which narrows the chemical potentials' range or fixes them.", "At a charge of 0 the defect can capture an electron from the conduction-band bottom, which frees 3.39 eV. The atoms then move, by 2.7 amu^½ Å in mass-weighted distance, and give 1.29 eV to phonons, so the emission peaks at 2.09 eV. Of that relaxation, 0.35 eV is the correction for the cell's size, mostly for the ions' polarisation beyond it. The motion and its forces are only those within the cell. By the forces that set off that motion, the phonons' mean energy is 62 meV, and so the Huang–Rhys factor is 21. That makes the band 0.67 eV wide at half its height in the cold, and 0.73 eV at 300 K. The two states' parabolas cross 0.85 eV up, which is the classical barrier to capture without light. Any error in HSE06's gap passes into these energies. Stiff modes rule the phonons' mean energy, so the Huang–Rhys factor is a lower bound. In our tests in GaN, this method's emission peaks were 0.15 to 0.9 eV too low.", "The levels on the other sites are only for information, and are from r²SCAN's energies in the first supercell, counted from HSE06's valence-band top. On Ge1 it costs 0.24 eV more in mid-gap, and has (+1/0) at 1.25 eV; (0/−1) at 1.45 eV. On Ge3 it costs 0.22 eV more in mid-gap, and has (+1/0) at 1.25 eV; (0/−1) at 1.35 eV.", "At a charge of +1 the second hole comes out 1.22 eV less deep than the first, but from plain r²SCAN, which tends to spread such carriers. So that charge may well lie lower, and its energy and levels aren't settled. By this method a hole also traps itself in the perfect crystal, by 0.89 eV, so no more than the rest of its depth binds it to the defect.", "These numbers aren't settled, and are only for information. With the Fermi level at the valence-band top, the formation energy came out at 1.36 eV at a charge of +1. Counted from the valence-band top, the runs put the level (+1/0) at 0.45 eV.", "O₂ is taken as no richer than at 1000 K and 1 bar, and all else is at 0 K. With the Fermi level less than 1.58 eV below the conduction-band bottom its energy is below zero, so it would form until it had pushed the Fermi level back."]}, "run_times": {"this_property": ["Our DFT code, r²SCAN single point (50 atoms, 16 k-points): 20 s on 4 vCPUs (AMD EPYC).", "Our DFT code, HSE06 single point with band energies (50 atoms, 8 k-points, bands at 3 k-points): 2.9 min on 16 vCPUs (AMD EPYC).", "Our DFT code, r²SCAN single point with band energies (50 atoms, 32 k-points, bands at 4 k-points): 15 s on 16 vCPUs (AMD EPYC).", "Our DFT code, r²SCAN DFPT Γ-point phonons, permittivity and Born charges with their ground state (50 atoms, 16 k-points, further k-points of its own for the field's response): 3.5 min on 16 vCPUs (AMD EPYC).", "pydefect, finite-size charge corrections, 62 runs: 2 to 4 s each on 4 vCPUs, summing to 2.6 min.", "Our DFT code, r²SCAN single point, 5 runs (100 atoms, 1 k-point): from 51 s (charged cell) to 94 s (spin-polarised) on 4 vCPUs (Intel Xeon), summing to 6.3 min.", "Our DFT code, r²SCAN single point with band energies (50 atoms, 32 k-points, bands at 12 k-points): 72 s on 4 vCPUs (Intel Xeon).", "Its runs, timed or not, include those on the perfect crystal, and any on an element, but not those behind its hull of competing phases."]}}